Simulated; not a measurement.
{"step": "Al(C2H5)2* + IrF6* → Al(C2H5)2F* + IrF5*", "face": "IrAl(110)", "about": "Part of a network of reactions for the thermal atomic layer deposition of IrAl on itself. The slab was cut from the crystal at rev-vdW-DF2's lattice (a = 3.006 Å), and is 6.5 Å thick, with its lowest 50% of atoms held and Al and Ir outermost. In rev-vdW-DF2 it had the lowest surface energy, by only 1 to 3%, of 8 endings of 5 low-index faces that aren't polar, each in its smallest cell, at chemical potentials midway between those of the film's equilibria with its two neighbouring solids. In rev-vdW-DF2's tests of this slab with Cl, CO and an adatom, a finer k-mesh than the energies' moved an energy of adsorption by up to 0.04 eV (2.2%), a wider cell (where the site was the same) by 0.02 eV (1.0%), and more held layers by 0.08 eV (4.1%), where the percentages are of those energies' mean size.", "method": "Plane-wave PAW DFT in our DFT code. rev-vdW-DF2 made the structures and vibrations, from starts that learned potentials proposed, and r²SCAN+rVV10, optB88-vdW and RPBE are single points on those structures. optB88-vdW is close kin to rev-vdW-DF2, so their agreement shows little, and RPBE has no dispersion, so it binds large fragments too weakly. A star marks what is adsorbed. Each fragment is alone in its cell on a clean face, where a film that grows is crowded and rough. Energies are electronic, with no zero-point energy unless they say so. The slab is Al56Ir56, with its lowest 56 atoms held, in a cell of 1.79 nm² by 25 Å, with a dipole correction. Its k-mesh is 2×2 shifted for structures and 2×2 shifted for energies, which are extrapolated from a Gaussian smearing of 0.2 eV. Each energy had a search for lower electronic states. rev-vdW-DF2's also tested for a magnet, and the other methods have spin only where it found one. Wavenumbers are with the slab held still, so by the reduced mass the stretch of a bond to one of its atoms is too low, by up to about half where that atom is much the lighter. Reactants and products are each at their lowest found, and apart, from runs that aren't among those timed here. For a metal complex that any cycle doses, a whole silane, H2, O2, O3 and N2O, that is only among the forms in which it lands from the gas. Atoms count as bonded within 1.22 times the sum of their covalent radii plus 0.1 Å, and hollows of different stacking aren't told apart.", "search": "The learned potential PET-MAD began 36 scans and 80 guesses with the bonds half made, and refined the lowest. Another learned potential climbed from 32 copies of the lowest tops. DFT tried 2 of the lowest paths, and a lower one may exist. Moves between sites and conformers are taken to be faster than the step. One calculator jumped between all these structures, which is the likely cause of any warning on its trajectory's energy.", "known_errors": ["Against 15 barriers of small molecules on Ru, Rh, Ir and NiAl, derived from measurements (three are those of functionals that match molecular beams, one of them RPBE), the mean absolute error was 0.41 eV (46% of the mean size) in rev-vdW-DF2, 0.50 (55%) in r²SCAN+rVV10, 0.35 (39%) in optB88-vdW and 0.16 (18%) in RPBE. On average rev-vdW-DF2 put the 7 from the gas 0.56 eV (77%) too low, the 5 splittings on the surface 0.29 eV (31%) too low and the 3 recombinations 0.28 eV (22%) too high. In rev-vdW-DF2, 29 differences between them of over 0.2 eV (0.87 on average) were 58% off, and 86% had the right sign. So rev-vdW-DF2 missed our pass mark (0.2 eV and 25%, with differences under 50% off and 85% right in sign). RPBE met it. Trends between faces are barely tested. No measured case had a halogen, a precursor or a large ligand, or was on Mo or a silicide.", "In all 26 whole reactions that were checked against tabulated enthalpies (of metal halides, carbonyls and RuO₄), all four methods put the way from the gaseous precursor to the film too far uphill, by a mean 1.6 to 1.9 eV a molecule (47% to 57% of the mean size). Their spread doesn't show this error, and how it's shared among the steps is unknown.", "A random 162 steps were searched again on PET-MAD alone, about three times as hard and from another seed. In rev-vdW-DF2 its top was over 0.1 eV lower (about 14% of a typical barrier) in 24, and that much higher in 11. Only 10 of the lower ones were converged saddles that lead to the products, and those were at most 0.5 eV lower.", "As a test of the program alone, VASP made r²SCAN+rVV10 single points on the same structures for 1099 steps of smaller fragments without spin. Its barriers differed from our DFT code's by a mean 0.004 eV (0.6% of their mean size), and by at most 0.03."], "outcome": "The top is a saddle that was converged on DFT's forces, with a negative curvature along its mode. DFT relaxations from its two sides gave the structures before and after it. Those could stop at 0.05 eV/Å, so either may be a shelf and no true minimum.", "top_above_the_reactants_eV": {"rev-vdW-DF2": 0.23, "r²SCAN+rVV10": 0.36, "optB88-vdW": 0.26, "RPBE": -0.03, "range": "0.39 eV, 177% of their mean size (0.13 eV without RPBE)"}, "reaction_energy_eV": {"rev-vdW-DF2": -3.04, "r²SCAN+rVV10": -2.92, "optB88-vdW": -3.01, "RPBE": -3.11, "range": "0.19 eV, 6% of their mean size (0.12 eV without RPBE)", "signs": "agree"}, "rates": {"about": "By transition-state theory, at kT/h over the highest in free energy of the top and the two sides, with no tunnelling, diffusion or count of equivalent paths. Where two fragments meet, a constant is per site, and is to be multiplied by both coverages. The adsorbate's atoms vibrate harmonically on a rigid slab, with imaginary modes and those under 50 cm⁻¹ raised to that, which understates the entropy of what is loosely bound.", "°C": [200, 300, 400], "forward": {"rev-vdW-DF2_zero_point_change_to_the_top_eV": -0.12, "rev-vdW-DF2_prefactor_over_the_top_at_300_°C_per_s": "9.8e+13", "log10_rate_constant_per_s": {"rev-vdW-DF2": [12.7, 13.0, 13.1], "r²SCAN+rVV10": [11.3, 11.9, 12.2], "optB88-vdW": [12.4, 12.7, 13.0], "RPBE": [13.0, 13.1, 13.1], "range": [1.7, 1.2, 0.9], "range_without_RPBE": [1.4, 1.1, 0.9]}}, "backward": {"rev-vdW-DF2_zero_point_change_to_the_top_eV": -0.12, "rev-vdW-DF2_prefactor_over_the_top_at_300_°C_per_s": "2.0e+14", "log10_rate_constant_per_s": {"rev-vdW-DF2": [-19.3, -13.4, -9.3], "r²SCAN+rVV10": [-19.4, -13.4, -9.3], "optB88-vdW": [-19.3, -13.3, -9.2], "RPBE": [-19.7, -13.9, -9.8], "range": [0.4, 0.6, 0.6], "range_without_RPBE": [0.1, 0.1, 0.1]}}}, "in_rev-vdW-DF2": {"apart": {"Al(C2H5)2*": "Al to 2 Al and 2 Ir; C to 1 Ir", "IrF6*": "Ir to 1 Al and 1 Ir; F to 1 Al (×3); F to 1 Al and 1 Ir", "Al(C2H5)2F*": "Al to 2 Al and 2 Ir; C to 1 Ir; F to 1 Al", "IrF5*": "Ir to 1 Ir; F to 1 Al (×4)"}, "along_the_path": {"before": {"eV_against_the_top_on_the_structures_mesh": -0.29, "parting_Ir16–F18_Å": 2.14, "forming_Al1–F18_Å": 4.73, "bonded": "Al to 1 Ir; Ir to 1 Ir; F to 1 Al (×3)"}, "top": {"eV_against_the_top_on_the_structures_mesh": 0.0, "parting_Ir16–F18_Å": 2.65, "forming_Al1–F18_Å": 4.24, "bonded": "Al to 1 Ir; Ir to 1 Ir; F to 1 Al (×3)"}, "after": {"eV_against_the_top_on_the_structures_mesh": -2.2, "parting_Ir16–F18_Å": 4.02, "forming_Al1–F18_Å": 1.88, "bonded": "Al to 1 Al and 1 Ir; Ir to 2 Al and 2 Ir; F to 1 Al (×4)"}}, "at_the_top": {"bonds_to_the_slab_Å": {"Al1–Ir(s)": [2.45], "Ir16–Ir(s)": [2.7], "F17–Al(s)": [1.8], "F18–Al(s)": [1.79], "F20–Al(s)": [1.79]}, "own_bonds_Å": {"Al1–C2": 1.99, "C2–C5": 1.53, "Al1–C9": 1.99, "C9–C12": 1.52, "C12–H15": 1.14, "Ir16–F17": 2.21, "Ir16–F19": 1.9, "Ir16–F20": 2.24, "Ir16–F21": 1.89, "Ir16–F22": 1.89}, "bader_charge_e": -1.61, "bader_charges_e": {"Al1": 2.09, "C2": -0.67, "C5": 0.03, "C9": -0.65, "C12": 0.01, "Ir16": 1.6, "F17": -0.8, "F18": -0.84, "F19": -0.53, "F20": -0.8, "F21": -0.52, "F22": -0.49}, "work_function_eV": {"clean": 5.18, "with_it": 5.62}, "d_band_centre_of_the_bonded_atoms_when_clean_eV": -1.7, "largest_move_of_a_slab_atom_Å": 0.41, "wavenumbers_cm-1": "134i 27 37 39 56 60 82 82 90 100 108 115 118 131 160 160 168 185 189 202 216 229 254 256 282 294 302 325 434 440 441 504 535 587 589 594 607 609 859 884 911 922 980 1002 1104 1133 1185 1195 1296 1315 1342 1365 1378 1419 1431 1447 2404 2566 2894 2895 2931 2941 2951 2989 3000 3003", "structure_Å": "Al1 0.00 0.00 2.26; C2 1.59 0.95 2.99; H3 2.06 1.47 2.10; H4 2.35 0.21 3.31; C5 1.33 1.98 4.10; H6 0.90 1.49 4.98; H7 2.26 2.48 4.42; H8 0.64 2.77 3.78; C9 -1.43 -0.68 3.47; H10 -0.94 -0.90 4.44; H11 -2.08 0.20 3.67; C12 -2.27 -1.86 3.04; H13 -1.73 -2.82 3.14; H14 -3.23 -1.95 3.57; H15 -2.57 -1.79 1.94; Ir16 2.06 6.25 2.42; F17 0.62 7.88 2.00; F18 1.17 3.98 1.38; F19 2.98 4.72 3.10; F20 4.24 6.50 1.97; F21 0.39 5.72 3.16; F22 2.59 7.56 3.68; Ir(s) -0.19 -0.19 -0.18; Ir(s) 2.22 6.72 -0.23; Al(s) -0.19 7.71 0.41; Al(s) 2.33 4.10 0.01; Al(s) 4.70 5.91 0.34"}}, "notes": ["IrF6* is taken as it lands from the gas, with no full bond from its Ir to the slab. A form with one may be much lower, and may be the one in which it lands on another face.", "Whatever has over nine atoms other than H is in a wider cell than the rest. Each energy is taken against its own cell's clean slab.", "In RPBE the top lies below the reactants or the products, so the barrier is only the rise to the higher of those."], "doubts": ["Some of these results are doubtful; see the notes after them."], "notes_on_the_results": {"doubts": ["IrF6* moves an atom of the slab by 1.48 Å, so it doesn't simply lie on the face as that was cut."]}, "run_times": ["a search for a fragment's poses with the learned potential PET-MAD (127 atoms): 1,418 s on 16 vCPUs (Intel Xeon).", "a search for a step's saddles with the learned potential PET-MAD (134 atoms): 3,420 s on 16 vCPUs (AMD EPYC).", "rev-vdW-DF2 search for a saddle and its ends in our DFT code, with the learned potential PET-MAD choosing the steps, 2 runs (134 atoms): 5,513 to 5,996 s each on 16 vCPUs (AMD EPYC, Intel Xeon).", "rev-vdW-DF2 relaxation of a slab in our DFT code (112 atoms): 81 s on 16 vCPUs (AMD EPYC).", "rev-vdW-DF2 single point on a slab in our DFT code, with a search for lower electronic states, 3 runs (112 to 134 atoms): 57 to 543 s each on 16 vCPUs (AMD EPYC).", "r²SCAN+rVV10 single point on a slab in our DFT code, with a search for lower electronic states, 2 runs (112 to 134 atoms): 233 to 245 s each on 16 vCPUs (AMD EPYC).", "optB88-vdW single point on a slab in our DFT code, with a search for lower electronic states, 2 runs (112 to 134 atoms): 52 to 75 s each on 16 vCPUs (AMD EPYC).", "RPBE single point on a slab in our DFT code, with a search for lower electronic states, 2 runs (112 to 134 atoms): 48 to 50 s each on 16 vCPUs (AMD EPYC).", "searches for saddles and their ends with a learned potential, and not DFT (134 atoms): 46 s on one shared H100.", "rev-vdW-DF2 force constants of an adsorbate by finite differences in our DFT code, 4 runs (134 atoms): 782 to 2,386 s each on 16 vCPUs (AMD EPYC, Intel Xeon)."]}